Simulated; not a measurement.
{"fragment": "RuCl2(CO)2", "formula": "RuC2O2Cl2", "covered_by": "I*, 5 in the cell, or 4.9 a nm²", "face": "Ru(0001)", "about": "Part of a network of reactions for the thermal atomic layer deposition of Ru on itself. The slab was cut from the crystal at rev-vdW-DF2's lattice (a = 2.711, c = 4.276 Å), and is 6.4 Å thick, with its lowest 50% of atoms held. In rev-vdW-DF2's tests of this slab with Cl, CO and an adatom, a finer k-mesh than the energies' moved an energy of adsorption by up to 0.01 eV (0.5%), a wider cell (where the site was the same) by 0.01 eV (0.6%), and more held layers by 0.07 eV (3.3%), where the percentages are of those energies' mean size.", "method": "Plane-wave PAW DFT in our DFT code. rev-vdW-DF2 made the structures and vibrations, from starts that learned potentials proposed, and r²SCAN+rVV10, optB88-vdW and RPBE are single points on those structures. optB88-vdW is close kin to rev-vdW-DF2, so their agreement shows little. RPBE has no dispersion, so it binds large fragments too weakly, to the slab and to each other. A star marks what is adsorbed. Energies are electronic, with no zero-point energy unless they say so. PET-MAD ran with D3 dispersion. The slab is Ru64, with its lowest 32 atoms held, in a cell of 1.02 nm² by 25 Å, with a dipole correction. Its k-mesh is 2×2 shifted for structures and 3×3 shifted for energies, which are extrapolated from a Gaussian smearing of 0.2 eV. Each energy had a search for lower electronic states. rev-vdW-DF2's also tested for a magnet, and the other methods have spin only where it found one. In a bond or a structure the slab's atoms are marked (s) and the layer's (l), and z is from the slab's highest atom under the layer alone. Atoms count as bonded within 1.22 times the sum of their covalent radii plus 0.1 Å, and hollows of different stacking aren't told apart. Wavenumbers are with the slab held still, so by the reduced mass the stretch of a bond to one of its atoms is too low, by up to about half where that atom is much the lighter. The layer is held still too, so the stretch of a heavy atom's bond to one of its light atoms can be several times too low. The layer's copies are spectators, and whatever the equation names is added to them. Every structure has that same count, which stay whole on the slab but are arranged anew, and its energy is taken against the layer alone, as its own search arranged it, which needn't be the lowest way. What is added can squeeze the spectators into the rest of a small cell, which can cost more than on a wide face at this coverage. Only a metal atom that is added, bare or in a complex, may bond to spectators, and not if one of its ligands is their like. Any other bond to one counts as another species, and so as another step. Whether such a layer would form, or last at a process's temperature, isn't tested here.", "the_layer_alone_in_rev-vdW-DF2": {"copies_by_their_bonds": {"I to 3 Ru": 4, "I to 2 Ru": 1}}, "known_errors": ["Against 9 binding energies of H, O and small molecules on Ru, Rh and Ir, derived from measurements, the mean absolute error was 0.33 eV (29% of the mean size) in rev-vdW-DF2, 0.49 (43%) in r²SCAN+rVV10, 0.33 (29%) in optB88-vdW and 0.29 (25%) in RPBE. In rev-vdW-DF2, all of them were too strong. RPBE's error is mostly that of NH₃ and two alkanes, which it binds too weakly or not at all. In rev-vdW-DF2, 7 differences between them of over 0.2 eV (0.61 on average) were 25% off, and 100% had the right sign. So rev-vdW-DF2 missed our pass mark (0.2 eV and 25%, with differences under 50% off and 85% right in sign). Trends between faces are barely tested. No measured case had a halogen, a precursor or a large ligand, or was on Mo or a compound.", "In all 26 whole reactions that were checked against tabulated enthalpies (of metal halides, carbonyls and RuO₄), all four methods put the way from the gaseous precursor to the film too far uphill, by a mean 1.6 to 1.9 eV a molecule (47% to 57% of the mean size). Their spread doesn't show this error, and how it's shared among the steps is unknown.", "That check is of clean faces. Among spectators only two values were checked, water's binding among O on Ru and CO's barrier to burning among O on Rh (with 0.44 of a layer, against the measured 0.5), and the mean absolute error was 0.18 eV (20% of the mean size) in rev-vdW-DF2, 0.33 (37%) in r²SCAN+rVV10, 0.18 (21%) in optB88-vdW and 0.27 (30%) in RPBE. These are too few for a pass.", "A lower arrangement may exist. A fragment that is no step's reactant has seldom had such a start.", "Of 161 random states and tops on covered faces, a search twice as long from another seed found one lower by over 0.1 eV for 29 (18%), by 1.12 eV at most, and only a higher one for 25. It found one for 1 of the 2 that had none.", "In 14 random cases with no spin in the narrower cells, VASP's r²SCAN+rVV10 gave the saddles' heights over their two ends within 0.008 eV of this program's on average (1.0% of their mean size), and 0.04 eV at worst."], "search": "The learned potential PET-MAD relaxed 56 starts, and then 72 changes to the lowest. Some were set aside, as two spectators came within bonding distance (7 starts); it broke up (3 starts). Another learned potential relaxed the lowest again. DFT relaxed 5 of the proposed structures.", "reaction": "Ru(solid) + 2 CH4(g) + 2 H2O(g) + 2 HCl(g) → RuCl2(CO)2* + 7 H2(g)", "its_energy_eV": {"covered": {"rev-vdW-DF2": 2.01, "r²SCAN+rVV10": 2.22, "optB88-vdW": 1.64, "RPBE": 4.04, "range": "2.40 eV, 97% of their mean size (0.58 eV without RPBE)", "signs": "agree"}, "clean": {"rev-vdW-DF2": -0.18, "r²SCAN+rVV10": -0.19, "optB88-vdW": -0.42, "RPBE": 1.68}}, "rise_from_the_clean_face_eV": {"rev-vdW-DF2": 2.19, "r²SCAN+rVV10": 2.42, "optB88-vdW": 2.07, "RPBE": 2.36, "range": "0.35 eV, 15% of their mean size (0.35 eV without RPBE)", "signs": "agree"}, "in_rev-vdW-DF2": {"bonded": "Ru to 2 Ru; Cl to 1 Ru (×2); Ru to a spectator's I", "bonded_on_the_clean_face": "Ru to 3 Ru; C to 1 Ru (×2); Cl to 2 Ru (×2)", "bonds_to_the_slab_Å": {"Ru1–Ru(s)": [2.94, 3.0], "Cl6–Ru(s)": [2.4], "Cl7–Ru(s)": [2.4]}, "own_bonds_Å": {"Ru1–C2": 1.89, "C2–O3": 1.16, "Ru1–C4": 1.84, "C4–O5": 1.16, "Ru1–Cl6": 2.39, "Ru1–Cl7": 2.4}, "bader_charge_e": -0.53, "bader_charges_e": {"Ru1": 0.72, "C2": 0.94, "O3": -1.1, "C4": 0.94, "O5": -1.12, "Cl6": -0.45, "Cl7": -0.46}, "work_function_eV": {"the_layer_alone": 4.36, "with_it": 4.84}, "wavenumbers_cm-1": "48 65 67 76 94 109 125 143 151 218 229 277 307 394 452 459 511 526 545 1931 2000", "to_the_nearest_spectators_Å": ["Ru1–I(l) 2.95", "C4–I(l) 3.23", "O5–I(l) 3.44"], "structure_Å": "Ru1 0.00 0.00 2.67; C2 -0.39 0.54 4.44; O3 -0.61 0.81 5.54; C4 1.00 -1.33 3.45; O5 1.69 -1.97 4.13; Cl6 2.10 1.11 2.42; Cl7 -2.07 -1.18 2.43; Ru(s) -0.80 1.12 0.00; Ru(s) 0.56 -1.17 0.03; Ru(s) 1.93 1.13 0.02; Ru(s) -2.14 -1.21 0.03; I(l) -1.16 2.68 2.30; I(l) 0.63 -4.28 2.19; I(l) 4.55 -2.18 2.23"}, "notes": ["RuCl2(CO)2* is bound differently on the clean face (Ru to 3 Ru; C to 1 Ru (×2); Cl to 2 Ru (×2)), so the two faces' values are of unlike states."], "run_times": ["a search for a fragment's layers with the learned potential PET-MAD (74 atoms): 681 s on 16 vCPUs (AMD EPYC).", "anneals by molecular dynamics, and relaxations with a learned potential, and not DFT (69 atoms): 105 s on one shared H100.", "relaxations with a learned potential, and not DFT, 2 runs (69 to 76 atoms): 1 to 2 s each on one shared H100.", "rev-vdW-DF2 relaxation of a slab in our DFT code, 9 runs (69 to 76 atoms): 34 to 447 s each on 16 vCPUs (AMD EPYC, Intel Xeon).", "rev-vdW-DF2 single point on a slab in our DFT code, with a search for lower electronic states, 4 runs (69 to 76 atoms): 26 to 603 s each on 16 vCPUs (AMD EPYC, Intel Xeon).", "a search for a fragment's poses with the learned potential PET-MAD (71 atoms): 503 s on 16 vCPUs (AMD EPYC).", "a search for a fragment's poses among spectators with the learned potential PET-MAD (76 atoms): 348 s on 16 vCPUs (AMD EPYC).", "r²SCAN+rVV10 single point on a slab in our DFT code, with a search for lower electronic states, 2 runs (69 to 76 atoms): 135 to 163 s each on 16 vCPUs (AMD EPYC).", "optB88-vdW single point on a slab in our DFT code, with a search for lower electronic states, 2 runs (69 to 76 atoms): 51 to 63 s each on 16 vCPUs (AMD EPYC, Intel Xeon).", "RPBE single point on a slab in our DFT code, with a search for lower electronic states, 2 runs (69 to 76 atoms): 62 to 104 s each on 16 vCPUs (AMD EPYC, Intel Xeon).", "rev-vdW-DF2 force constants of an adsorbate by finite differences in our DFT code, 2 runs (76 atoms): 317 to 1,274 s each on 16 vCPUs (AMD EPYC, Intel Xeon)."]}